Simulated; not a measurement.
{"formula": "GaSe", "space_group": "P6_3mc", "property": "electronic permittivity and Born charges", "method": {"name": "HSE06 perturbation theory, with the ions held, on the structure from r²SCAN+rVV10", "program": "dft", "known_error": "In our tests of HSE06 on 19 crystals without moments, the electronic permittivity was typically 2% from the measured one, and at worst 35% too low."}, "notes": ["Those differ slightly, which adds to the error of any difference between the runs, and can by itself fail a check.", "The indices and the reflectance, at normal incidence, hold well below the gap and above the vibrations, and the polarisability is by Clausius and Mossotti's relation. A single permittivity is a mean over directions, and the single index and the reflectance follow from the mean electronic permittivity. The principal indices are listed lowest first, and the birefringence is their spread.", "Tensors have x along a and y in the plane of a and b, and a Born tensor is that of the atom at its site's listed position, with a row for each direction of the field. An element's sites are numbered in the structure's order.", "The structure's stability wasn't tested in HSE06.", "The remaining notes are on the crystal's structure and ground state.", "The gap in r²SCAN+rVV10 is typically 20 to 30% too narrow, by our tests."], "caution": "Some of these results are doubtful; see the notes after them.", "structure": {"cell": {"a": 3.755, "c": 32.175}, "sites": [["Ga", "2a", 0, 0, 0], ["Ga", "2a", 0, 0, 0.0756], ["Ga", "2b", "1/3", "2/3", 0.2496], ["Ga", "2b", "1/3", "2/3", 0.3252], ["Se", "2a", 0, 0, 0.2137], ["Se", "2a", 0, 0, 0.3612], ["Se", "2b", "1/3", "2/3", 0.464], ["Se", "2b", "1/3", "2/3", 0.6116]], "relaxed_in": "r²SCAN+rVV10", "starting_structure": "a measured one from the Crystallography Open Database"}, "values": {"electronic_permittivity": 6.63, "refractive_index": 2.57, "principal_refractive_indices": [2.342, 2.683, 2.683], "birefringence": 0.341, "reflectance_below_the_gap": 0.194, "electronic_polarisability_Å3_per_formula_unit": 7.65, "electronic_permittivity_tensor": [[7.2, 0, 0], [0, 7.2, 0], [0, 0, 5.49]], "born_charges_e": [{"site": "Ga1", "mean": 1.8, "tensor": [[2.25, 0, 0], [0, 2.25, 0], [0, 0, 0.91]]}, {"site": "Ga2", "mean": 1.8, "tensor": [[2.25, 0, 0], [0, 2.25, 0], [0, 0, 0.9]]}, {"site": "Ga3", "mean": 1.81, "tensor": [[2.27, 0, 0], [0, 2.27, 0], [0, 0, 0.9]]}, {"site": "Ga4", "mean": 1.8, "tensor": [[2.25, 0, 0], [0, 2.25, 0], [0, 0, 0.9]]}, {"site": "Se1", "mean": -1.8, "tensor": [[-2.25, 0, 0], [0, -2.25, 0], [0, 0, -0.88]]}, {"site": "Se2", "mean": -1.8, "tensor": [[-2.25, 0, 0], [0, -2.25, 0], [0, 0, -0.9]]}, {"site": "Se3", "mean": -1.8, "tensor": [[-2.25, 0, 0], [0, -2.25, 0], [0, 0, -0.9]]}, {"site": "Se4", "mean": -1.81, "tensor": [[-2.26, 0, 0], [0, -2.26, 0], [0, 0, -0.92]]}]}, "measured": ["Measured on GaSe (phase not stated): electronic permittivity 7.443 (high frequency).", "Measured on GaSe (phase not stated): electronic permittivity 7 (single crystal, optical dielectric constant).", "Measured on GaSe (phase not stated): refractive index 2.6 (mid-infrared).", "Measured on GaSe (phase not stated): refractive index 2.75 (single crystal, at 1547 nm).", "Measured on GaSe (P-6m2): size of the birefringence 0.34.", "Measured on GaSe (phase not stated): size of the birefringence 0.35 (at 1000 nm, approximate value).", "Measured on GaSe (phase not stated): size of the birefringence 0.35 (single crystal, approximate)."], "ground_state": {"method": "r²SCAN+rVV10", "program": "dft", "energy_above_hull_meV_per_atom": 0, "magnetic_order": "none"}, "notes_on_the_results": {"notes": ["The field's k-mesh was a little too coarse. So HSE06's response is corrected by two thirds of the change that r²SCAN shows from that mesh to a converged one, since HSE06's electronic permittivity changed by about that share in our tests. Uncorrected, the mean electronic permittivity is 6.55.", "Where the gap without exact exchange is narrow or closed, as it is here, HSE06's electronic permittivity can be far off."]}, "run_times": {"this_property": ["HSE06 single point (16 atoms, 36 k-points): 82 s on 16 vCPUs (AMD EPYC).", "HSE06 DFPT permittivity and Born charges with their ground state (16 atoms, 36 k-points): 12 min on 32 vCPUs (AMD EPYC).", "r²SCAN DFPT permittivity and Born charges with their ground state (16 atoms, 36 k-points): 1.7 min on 16 vCPUs (AMD EPYC).", "r²SCAN DFPT permittivity and Born charges with their ground state (16 atoms, 64 k-points, 288-point k-mesh for the density and further k-points of its own for the field's response): 2.4 min on 16 vCPUs (AMD EPYC).", "Together these used 7.8 vCPU-hours."]}}